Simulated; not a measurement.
{"formula": "Rb2TeBr6", "space_group": "I4/m", "property": "lattice thermal conductivity", "of": {"temperature_K": 600}, "method": {"name": "the phonons' Boltzmann equation by relaxation times, with three-phonon and isotope scattering, and wave-like tunnelling between branches, on forces from r²SCAN+rVV10", "program": "The DFT code and phono3py 4.13, with our own scripts for the force constants", "known_error": "In our tests near 300 K, some in PBEsol, crystals that were too anharmonic for this method or had imaginary modes came out at 0.3 to 4 times the measured value."}, "notes": ["The crystal is taken as perfectly ordered, and any mixing of its elements on one kind of site, as in a solid solution, would usually lower the conductivity, and greatly if their masses differ widely.", "An element's sites are numbered in the order in which the structure lists them.", "Wavevectors q are in the reciprocal axes of the conventional cell.", "The values leave out spin–orbit coupling.", "The remaining notes are on the crystal's structure and ground state.", "The gap of a halide in r²SCAN+rVV10 is typically 25 to 35% too narrow, by our tests."], "caution": "Some of these results are doubtful; see the notes after them.", "structure": {"cell": {"a": 7.484, "c": 10.95}, "sites": [["Rb", "4d", 0, 0.5, 0.25], ["Te", "2a", 0, 0, 0], ["Br", "4e", 0, 0, 0.248], ["Br", "8h", 0.2205, 0.287, 0]], "relaxed_in": "r²SCAN+rVV10", "starting_structure": "a calculated one from the Materials Project"}, "values": {"conductivity_W_per_m_K": null}, "ground_state": {"method": "r²SCAN+rVV10", "program": "dft", "energy_above_hull_meV_per_atom": 0, "magnetic_order": "none"}, "notes_on_the_results": {"notes": ["The conductivity isn't settled, since the fitted force constants give imaginary phonons, among them one of 4i cm⁻¹ at the zone-boundary point q = (0, 0, 1) (in the Brillouin zone of I4/m), moving the atoms mostly perpendicular to c, with 86% of its kinetic energy on Br (86% on Br2) and 14% on Rb, which may be the fit's error or a real instability.", "With the imaginary modes simply left out, phono3py gives 0.21 W/(m K) at 600 K, as a mean over directions, with principal values from 0.21 to 0.23. That is by relaxation times and tunnelling, and without four-phonon scattering. It may be far off, and counts as no value. In our test in DFT, five real crystals with modes of up to 110i cm⁻¹ came out at 0.3 to 1.9 times their measured conductivities.", "In its harmonic spectrum, by frozen waves, a mode at Γ or on the zone's boundary is too soft, beside the calculation's noise, to be sure of its frequency or that it's real."]}, "run_times": {"this_property": ["Drawing of randomly displaced supercells: 1 s on 4 vCPUs (AMD EPYC).", "r²SCAN+rVV10 single point, 92 runs: from 9 s (27 atoms, 4 k-points) to 23 s (45 atoms, 2 k-points) on 4 vCPUs (AMD EPYC), summing to 24 min.", "r²SCAN+rVV10 single point, 44 runs: from 5 s (36 atoms, 4 k-points) to 14 s (27 atoms, 9 k-points) on 16 vCPUs, summing to 6.8 min.", "r²SCAN DFPT permittivity and Born charges with their ground state (9 atoms, 4×4×4 k-mesh, further k-points of its own for the field's response): 14 s on 16 vCPUs (AMD EPYC).", "phono3py, harmonic phonons, after a fit of force constants to given forces (9 atoms, 1,134 q-points): 26 s on 16 vCPUs (AMD EPYC).", "phono3py, phonon Boltzmann transport by relaxation times with three-phonon scattering, after a fit of force constants to given forces (9 atoms, 1,134 q-points): 2.1 min on 16 vCPUs (AMD EPYC).", "Together these used 4.2 vCPU-hours."]}}